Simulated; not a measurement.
{"formula": "MgZrPd2Sb2", "space_group": "I-42d", "property": "lattice thermal conductivity", "of": {"temperature_K": 300}, "method": {"name": "the phonons' Boltzmann equation with three-phonon, four-phonon and isotope scattering, and wave-like tunnelling between branches, on forces from r²SCAN", "program": "The DFT code, phono3py 4.13 and FourPhonon 1.3, with our own scripts for the force constants", "known_error": "In our test of r²SCAN near 300 K on 44 crystals that are bonded in three dimensions, it lay typically 13% above single crystals' measured values and 50% above polycrystals', and one in ten was off by a factor of 2."}, "notes": ["The crystal is taken as perfectly ordered, and any mixing of its elements on one kind of site, as in a solid solution, would usually lower the conductivity, and greatly if their masses differ widely.", "The conductivity is a mean over directions, for the perfect lattice as it is at 0 K, whether or not that survives to this temperature.", "The force constants were fitted to the forces in 118 randomly displaced supercells, with Born charges found by perturbation theory with r²SCAN.", "The strongest bonds set the cubic forces' share, which says little of a loosely held atom.", "The carriers' medians are weighted by the heat that each mode carries, and that of the free path needn't be the product of the other two. These medians follow whichever modes still carry the heat, so more scattering can raise them.", "Branches are counted from the lowest at each wavevector.", "The phonons' mesh has 810 wavevectors, and a listed mode's share of the heat is that of all its equivalent wavevectors together. The modes nearest Γ also stand for the longer waves that the mesh misses, so their shares, and those of the lowest frequencies, depend on the mesh.", "Tunnelling between branches is in the conductivity, and is left out of the shares of the heat and of the medians.", "Wavevectors q are in the reciprocal axes of the conventional cell.", "The values leave out spin–orbit coupling."], "caution": "The crystal's structure or ground state is in some doubt; see the notes after the results.", "structure": {"cell": {"a": 6.329, "c": 12.722}, "sites": [["Mg", "4a", 0, 0, 0], ["Zr", "4b", 0, 0, 0.5], ["Pd", "8d", 0.2576, 0.25, 0.125], ["Sb", "8c", 0, 0, 0.2469]], "relaxed_in": "r²SCAN", "starting_structure": "a calculated one from the Open Quantum Materials Database"}, "values": {"conductivity_W_per_m_K": 8.0, "conductivity_by_axis_W_per_m_K": {"a": 8.1, "b": 8.1, "c": 8.0}, "isotopically_pure_conductivity_W_per_m_K": 8.1, "conductivity_in_100_nm_grains_W_per_m_K": 4.4, "conductivity_by_axis_within_one_100_nm_grain_W_per_m_K": {"a": 4.4, "b": 4.4, "c": 4.3}, "frequency_below_which_heat_is_carried_in_100_nm_grains_cm-1": {"50%": 63, "90%": 120}, "percent_of_heat_by_the_lowest_three_branches_in_100_nm_grains": 66, "lattice_thermal_diffusivity_mm2_per_s": 4.3, "isochoric_heat_capacity_MJ_per_m3_K": 1.86, "heat_carriers": {"median_free_path_nm": 75, "median_speed_km_per_s": 2.4, "median_lifetime_ps": 27, "percent_of_heat_capacity_that_carries_half_the_heat": 0.97}, "frequency_below_which_heat_is_carried_cm-1": {"50%": 47, "90%": 102}, "percent_of_heat_by_frequency_cm-1": {"0 to 20": 9, "20 to 40": 31, "40 to 60": 25, "60 to 80": 14, "80 to 100": 9, "100 to 120": 5, "120 to 140": 1, "over 140": 4}, "percent_of_heat_by_branch": {"1": 25, "2": 25, "3": 30, "4": 2, "5": 3, "6": 2, "7 to 36": 13}, "modes_that_carry_the_most_heat": [{"branch": 3, "at": "q = (1/9, 0, 0)", "equivalent_wavevectors": 4, "frequency_cm-1": 27, "speed_km_per_s": 4.5, "lifetime_ps": 120, "percent_of_heat": 4.9}, {"branch": 3, "at": "q = (1/9, 0, 1/5)", "equivalent_wavevectors": 8, "frequency_cm-1": 38, "speed_km_per_s": 4.6, "lifetime_ps": 62, "percent_of_heat": 4.2}, {"branch": 3, "at": "q = (0, 0, 1/5)", "equivalent_wavevectors": 2, "frequency_cm-1": 24, "speed_km_per_s": 4.5, "lifetime_ps": 160, "percent_of_heat": 2.7}, {"branch": 2, "at": "q = (1/9, 0, 0)", "equivalent_wavevectors": 4, "frequency_cm-1": 16, "speed_km_per_s": 2.7, "lifetime_ps": 170, "percent_of_heat": 2.5}, {"branch": 3, "at": "q = (1/9, 1/9, 1/5)", "equivalent_wavevectors": 8, "frequency_cm-1": 47, "speed_km_per_s": 4.6, "lifetime_ps": 40, "percent_of_heat": 2.4}, {"branch": 2, "at": "q = (1/9, 0, 1/5)", "equivalent_wavevectors": 8, "frequency_cm-1": 21, "speed_km_per_s": 2.7, "lifetime_ps": 100, "percent_of_heat": 2.3}, {"branch": 1, "at": "q = (1/9, 0, 0)", "equivalent_wavevectors": 4, "frequency_cm-1": 15, "speed_km_per_s": 2.6, "lifetime_ps": 160, "percent_of_heat": 2.2}, {"branch": 3, "at": "q = (1/9, 1/9, 0)", "equivalent_wavevectors": 4, "frequency_cm-1": 39, "speed_km_per_s": 4.6, "lifetime_ps": 61, "percent_of_heat": 2.1}], "heat_capacity_weighted_anharmonic_linewidth_percent_of_frequency": 0.69, "cubic_forces_at_classical_thermal_displacements_percent_of_harmonic": 16, "four_phonon_percent_of_heat_carrying_phonons_scattering": 4, "tunnelling_percent_of_conductivity": 2}, "ground_state": {"method": "r²SCAN", "program": "dft", "energy_above_hull_meV_per_atom": 0, "magnetic_order": "none"}, "notes_on_the_results": {"notes": ["The conductivity would be 5% higher without four-phonon scattering, and unchanged in the relaxation-time approximation.", "Our own correction for the longest sound waves, which phono3py's mesh samples poorly, gives 12% of the conductivity.", "The grains' walls are taken to scatter every phonon. The conductivity in grains includes 0.19 W/(m K) of tunnelling, which was calculated again with the walls' scattering added to the modes' widths. The values by axis within one grain include tunnelling.", "By the fitted force constants, the lowest optical mode at Γ is 99 cm⁻¹, moving the atoms mostly perpendicular to c, with 53% of its kinetic energy on Sb and 46% on Pd; and the lowest mode of the waves that double the cell, at q = (1/2, 0, 1/2), is 61 cm⁻¹, with 43% of its kinetic energy on Pd, 37% on Sb and 19% on Zr. A mode can be low because its atoms are heavy, so these shares needn't show which atom is held most loosely.", "A separate calculation of its harmonic spectrum, by frozen waves, found no imaginary mode at its own wavevectors.", "The remaining notes are on the crystal's structure and ground state.", "Without spin–orbit coupling, a narrow gap in r²SCAN of a compound of Sb, Te, Hg or Tl can be too wide as well as too narrow."]}, "run_times": {"this_property": ["Drawing of randomly displaced supercells: 2 s on 4 vCPUs (AMD EPYC).", "r²SCAN single point, 122 runs: from 11 s (36 atoms, 16 k-points) to 1.8 min (60 atoms, 60 k-points) on 16 vCPUs (AMD EPYC), summing to 79 min.", "r²SCAN DFPT permittivity and Born charges with their ground state (12 atoms, 147 k-points, 8×8×8 k-mesh for the density and further k-points of its own for the field's response): 75 s on 16 vCPUs (AMD EPYC).", "phono3py and FourPhonon, phonon Boltzmann transport with three-phonon scattering and randomly sampled four-phonon processes, after a fit of force constants to given forces (12 atoms, 810 three-phonon q-points): 3.3 min on 16 vCPUs (AMD EPYC).", "Together these used 22 vCPU-hours."]}}